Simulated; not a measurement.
{"formula": "Sr2MgSbAs", "space_group": "Cmc2_1", "property": "refractive index and optical absorption", "method": {"name": "r²SCAN+rVV10 by independent particles, moved to HSE06's gap, without excitons, local fields, phonons or spin–orbit coupling", "program": "dft", "known_error": "In our tests on 54 crystals with direct gaps over 1.2 eV, it missed the refractive index measured below the gap by 3% on average, while Abbe numbers were about a quarter too high, and absorption near the edge was often only half the measured."}, "notes": ["If p, d or f levels of Sb form a band edge, spin–orbit coupling mixes them, which can brighten a weak or forbidden transition, though not one that parity forbids, and can shrink the spread between polarisations.", "The onsets share the error of HSE06's gap. In our tests on 150 semiconductors to which it gave 1 to 4 eV, HSE06 missed the measured gap by 0.3 eV on average, and was up to about 1 eV too narrow in ionic ones.", "The remaining notes are on the crystal's structure and ground state.", "The gap in r²SCAN+rVV10 is typically 20 to 30% too narrow, by our tests."], "caution": "Some of these results are doubtful; see the notes after them.", "structure": {"cell": {"a": 4.555, "b": 17.025, "c": 8.041}, "sites": [["Sr", "4a", 0, 0.0393, 0], ["Sr", "4a", 0, 0.2129, 0.3603], ["Mg", "4a", 0, 0.403, 0.1572], ["Sb", "4a", 0, 0.4332, 0.7966], ["As", "4a", 0, 0.1697, 0.7377]], "relaxed_in": "r²SCAN+rVV10", "starting_structure": "a calculated one from the Open Quantum Materials Database"}, "values": {"refractive_index_at_long_wavelengths": 2.87, "electronic_permittivity": 8.26, "refractive_index_at_589_nm": 3.47, "refractive_index_at_589_nm_by_polarisation": {"along a": 3.43, "along b": 3.46, "along c": 3.51}, "birefringence_at_long_wavelengths": 0.029, "birefringence_at_589_nm": 0.075, "abbe_number": null, "onset_of_direct_absorption_at_1_per_μm_eV": 1.58, "onset_above_band_gap_eV": 0.13, "onset_of_direct_absorption_at_10_per_μm_eV": 2.44, "direct_absorption_at_589_nm_per_μm": 6.2, "efficiency_of_an_ideal_solar_cell_0.5_μm_thick_by_direct_absorption_percent": 26.7}, "ground_state": {"method": "r²SCAN+rVV10", "program": "dft", "energy_above_hull_meV_per_atom": 5, "magnetic_order": "none"}, "notes_on_the_results": {"notes": ["Every transition is moved up by 0.17 eV, which makes the least direct gap 1.51 eV, as in HSE06. The band gap in HSE06 is 1.45 eV, and without phonons nothing is absorbed between the two.", "The transition across r²SCAN+rVV10's least direct gap, at Γ, is weak: its Kane energy 2|p|²/m is 0.42 eV, as a mean over polarisations (1.3 along a, 0.00 along b and 0.00 along c). The first transition at that point whose mean Kane energy is 1 eV or more lies 0.24 eV higher.", "Some polarisation reaches 1 per μm at 1.54 eV, and at 1.77 eV all of them do, a spread of 0.23 eV. By axis, it is first reached at 1.54 eV along a, 1.74 eV along b and 1.77 eV along c.", "Up to 9 eV, the mean ε₂, smoothed, has a peak of 13 at 3.8 eV.", "Light of 589 nm lies above the direct gap, so the index there is the real part of a complex one, which we haven't tested and which can change fast with the wavelength. The mean index rises by 0.5218 from 656 to 486 nm, for an Abbe number of 4.7, which doesn't count, since the crystal absorbs at or near those wavelengths.", "Sunlight (AM1.5G) offers 30.9 mA/cm² above the band gap of 1.45 eV, of which a film 500 nm thick on a mirror, with no reflection at its front, absorbs 25.3 by direct transitions. With only the radiative loss of a perfect absorber with that gap, a film's efficiency would be 26.7%.", "Spin–orbit coupling, which is left out, narrows the least direct gap by 0.10 eV, and may move the onsets by as much."]}, "run_times": {"this_property": ["HSE06 single point with band energies (10 atoms, 48 k-points, bands at 1 k-point): 40 s on 16 vCPUs (AMD EPYC).", "r²SCAN+rVV10 single point with independent-particle optics, 2 runs (10 atoms, 48 k-points): 38 s (1 k-point for the optics, 37 empty bands) and 4.7 min (75 empty bands) on 4 vCPUs (AMD EPYC).", "Together these used 32 vCPU-minutes."]}}